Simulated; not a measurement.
{"formula": "C4H6MnO6", "space_group": "P2_12_12_1", "property": "surface energy and band edges", "of": {"face": "(0 1 0)", "termination": "H, with HO at 0.15 Å, O at 0.39 Å, H (out of C2H) at 0.64 Å, half a plane of H at 0.94 Å, 2 C (out of C2H) at 1.29 Å and O at 2.15 Å beneath it as cut"}, "method": {"name": "r²SCAN+U+rVV10 (U = 1.7 eV on Mn) on a slab, with HSE06 for the band edges that are marked so", "program": "dft", "known_error": "Magnets with a gap are untested, and on ten faces of other crystals ionisation energies were on average 0.8 eV too low in r²SCAN and 0.4 eV off in HSE06, and up to 1.7 and 1.1 too low. No slab in those tests had a U."}, "notes": ["The slab was started in the crystal's magnetic order, and no other was tried at the face.", "The band edges are the crystal's own, and leave out the face's states in the gap.", "The moments are sizes, for each element's outermost atoms, however deep those lie. Each is within a sphere whose radius is about 0.4 of its atom's shortest bond, so a change in that bond at the face changes the value by that alone.", "The cut isn't flat, but goes round some atoms.", "The cut breaks 2.9 Mn–O (2.14 Å) bonds per nm², besides 5.7 H···O (1.74 to 1.75 Å) hydrogen bonds, for the two new faces together.", "With a U, the d or f electrons at a face may have several states, and no other was sought.", "The slab is bare and stoichiometric. A learned potential (PET-OMat) chose its cut and starting positions, from which r²SCAN+U+rVV10 relaxed it, with its middle held. A reconstruction may have been missed.", "The remaining notes are on the crystal's structure and ground state.", "In our tests on oxides of divalent Mn or Ni, the gap in r²SCAN with a U was mostly too narrow, by up to 1.8 eV.", "r²SCAN+U+rVV10 can choose the wrong magnetic order, or give one to a crystal that really has none."], "values": {"surface_energy_J_per_m2": 0.4, "ionisation_energy_eV": 6.39, "electron_affinity_eV": 2.27, "ionisation_energy_hse06_eV": 7.17, "electron_affinity_hse06_eV": 1.83, "gap_at_face_eV": 3.57, "filled_surface_states_above_valence_top_eV": 0.55, "tensile_surface_stress_averaged_over_directions_N_per_m": -0.1, "outer_atoms_move_out_from_slab_middle_A": {"H": -0.23}, "moment_within_spheres_of_topmost_atoms_μB": {"Mn": 4.21}, "their_moment_within_spheres_in_the_crystal_μB": {"Mn": 4.23}}, "structure": {"cell": {"a": 7.971, "b": 9.051, "c": 8.785}, "sites": [["Mn", "4a", 0.1054, 0.0696, 0.3877], ["H", "4a", 0.0024, 0.3381, 0.5318], ["H", "4a", 0.0352, 0.3567, 0.3566], ["H", "4a", 0.1039, 0.2144, 0.7698], ["H", "4a", 0.1357, 0.2475, 0.9652], ["H", "4a", 0.1527, 0.4965, 0.7323], ["H", "4a", 0.23, 0.5847, 0.9561], ["C", "4a", 0.0931, 0.4451, 0.8316], ["C", "4a", 0.0944, 0.9406, 0.6998], ["C", "4a", 0.1497, 0.7187, 0.3206], ["C", "4a", 0.1635, 0.2894, 0.851], ["O", "4a", 0.0829, 0.3135, 0.4498], ["O", "4a", 0.0776, 0.8427, 0.3258], ["O", "4a", 0.075, 0.6013, 0.2853], ["O", "4a", 0.1214, 0.5333, 0.9625], ["O", "4a", 0.1393, 0.8811, 0.8244], ["O", "4a", 0.1951, 0.9963, 0.6071]], "relaxed_in": "r²SCAN+U+rVV10 (U = 1.7 eV on Mn)", "starting_structure": "a measured one from the Crystallography Open Database", "slab": {"atoms": 204, "thickness_A": 27.2, "surface_cell": {"a": 7.97, "b": 8.78, "gamma": 90.0}}}, "ground_state": {"method": "r²SCAN+U+rVV10", "program": "dft", "energy_above_hull_meV_per_atom": 117, "magnetic_order": "antiferromagnetic"}, "run_times": {"this_property": ["The learned potential PET-OMat, first guess at the structure, which DFT may not use (68 atoms): 32 s on 4 vCPUs (AMD EPYC).", "The learned potential PET-OMat, screening and relaxations of candidate slabs, 6 runs: from 9 s (at most 96 atoms) to 16 min (at most 200 atoms, 6 faces) on 16 vCPUs, summing to 31 min.", "r²SCAN+U+rVV10 relaxation in a fixed cell, 8 runs (6 k-points, spin-polarised, cell with vacuum): from 2.5 min (136 atoms, 11 steps) to 14 min (204 atoms, 14 steps) on 16 vCPUs (Intel Xeon), summing to 55 min.", "r²SCAN+U+rVV10 single point, 13 runs (spin-polarised): from 32 s (68 atoms, 24 k-points) to 5.2 min (204 atoms, 9 k-points, cell with vacuum) on 16 vCPUs (Intel Xeon), summing to 29 min.", "r²SCAN+U+rVV10 single point with band energies, 6 runs (spin-polarised): from 42 s (68 atoms, 8 k-points, bands at 1 k-point) to 7.9 min (204 atoms, 9 k-points, bands at 16 k-points, cell with vacuum) on 16 vCPUs, summing to 25 min.", "HSE06 single point with band energies (68 atoms, 8 k-points, bands at 3 k-points, spin-polarised): 3.2 min on 16 vCPUs (Intel Xeon).", "HSE06 single point, 2 runs (136 atoms, 4 k-points, spin-polarised, cell with vacuum): 7.1 to 7.6 min each on 16 vCPUs (Intel Xeon).", "Together these used 42 vCPU-hours.", "These runs were for 4 cuts of its faces together."]}}